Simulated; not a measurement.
{"material": "amorphous Sb₂₇Se₇₃", "family": "selector and phase-change alloys", "design": {"base": "Se", "second": "Sb", "second_percent": 27, "third": null, "third_percent": 0, "fourth": null, "fourth_percent": 0}, "nominal_atomic_percent": {"Sb": 27.0, "Se": 73.0}, "method": "A learned potential (a NEP) made 4 melts of about 100 atoms at 1400 K. The DFT code then cooled them on r²SCAN+rVV10's own forces, from 1200 to 300 K at 14 K/ps under 0.3 GPa, at Γ, with large-core PAW datasets, a cutoff of 300 eV, a smearing of 0.15 eV, steps of 10 fs and a loose convergence of the electrons. It then relaxed the atoms and the volume at 0 K, with its usual datasets. The load was chosen to bring six trial glasses near their measured densities when a learned potential cooled them. So fast a quench leaves more disorder than a real glass has, and the composition may really crystallise or unmix. The DFT code calculated the cells in r²SCAN+rVV10 at Γ, without spin. A cell counts as relaxed if no force is over 0.15 eV/Å. A learned potential proposes how the ions follow a strain or a field, and directions in which it slides are pinned. That can leave one cell's modulus a fifth too high. The moduli are Voigt's averages, an upper bound. Neighbours are counted within 0.4 Å of the sum of their covalent radii but not across four-membered rings, and their means are over the atoms. The mean bond length averages each kind of bond's median. The formation energy is from the elements' crystals, in the same build and at the same cutoff but on their own k-meshes, with no correction. The electrons' responses are plain r²SCAN's. ε∞ and the Born charges are by perturbation theory, on a shifted 2×2×2 mesh. The spectrum is the DFT code's, of independent electrons on a 2×2×2 mesh, with the empty bands raised by HSE06's shift. Tauc's line is fitted where α is 100,000 to 400,000 per cm. The index is at 1550 nm, from that spectrum alone. The index leaves out the defects' absorption, below the Tauc gap or under 0.25 eV in r²SCAN. From that cut up to the foot of the range of Tauc's fit, or to 0.2 eV above the cut if that is higher, ε₂ is capped by a curve of Tauc's form, (1 − cut/E)², which is scaled to meet the spectrum there, so that ε₂ falls to zero with no step. That shape is a choice. The index's standard error holds the cut and the cap still. A nearly gapless cell's index can be a fifth from the others'. In plain r²SCAN the mean gap of the cells is 1.13 eV at Γ, but 0.99 eV on the spectrum's mesh, so a gap at Γ can overstate a cell's band gap.", "check_against_measurements": "None of these values has been checked against measurements.", "density_g_per_cm3": {"mean": 4.85, "standard_error": 0.023, "cells": 4}, "youngs_modulus_gpa": null, "refractive_index": {"mean": 2.98, "standard_error": 0.03, "cells": 4}, "static_dielectric_constant": {"mean": 15.803, "standard_error": 0.909, "cells": 4}, "tauc_gap_ev": {"mean": 1.442, "standard_error": 0.047, "cells": 4}, "mean_coordination": {"mean": 2.3, "standard_error": 0.013, "cells": 4}, "mean_bond_length_angstrom": {"mean": 2.552, "standard_error": 0.002, "cells": 4}, "formation_energy_ev_per_atom": {"mean": -0.09, "standard_error": 0.003, "cells": 4}, "reuss_lower_bound_on_youngs_modulus_gpa": null, "neighbours": {"Sb": {"Se": {"number": 3.056, "median_distance_angstrom": 2.624}}, "Se": {"Sb": {"number": 1.13, "median_distance_angstrom": 2.624}, "Se": {"number": 0.89, "median_distance_angstrom": 2.369}}}, "spectrum": {"note": "Near and below the gap it includes the defect states that so fast a quench leaves. There one cell's transition can dominate, and so coarse a mesh can exaggerate it.", "photon_energy_ev": [0.4, 0.9, 1.4, 1.9, 2.4, 2.9, 3.4, 3.9, 4.4], "epsilon_2": [0.0, 0.0, 0.045, 2.086, 5.701, 9.029, 11.0, 11.475, 10.881]}, "each_cells_hse06_gap_between_levels_at_gamma_ev": [1.556, 1.66, 1.515, 1.651], "hse06_shift_of_the_spectrum_ev": 0.468, "each_cells_refractive_index": [2.935, 2.924, 3.048, 3.01], "notes_on_the_results": {"why_null": "Values of youngs_modulus_gpa and reuss_lower_bound_on_youngs_modulus_gpa that aren't known to be sound are left out.", "remarks": ["HSE06's highest filled and lowest empty levels at Γ may be a defect's.", "HSE06's shift is how much further apart it puts the six levels on each side of the gap, on average, than r²SCAN does.", "Tauc's line is fitted to the cells' mean r²SCAN spectrum of independent electrons, raised by HSE06's shift, where α is 100,000 to 400,000 cm⁻¹.", "The cells that have a spectrum have a mean density of 4.850 g/cm³.", "The index depends on the place and the shape of its cut. With a linear ramp from 0.2 eV below the cut to 0.2 eV above it, in place of the cap, it would be 2.981."]}, "run_times": ["melt and quench on a learned NEP in LAMMPS, and an anneal on PET-MAD-S 1.6, of which only 4 hot melts are used here, 6 runs (97 to 103 atoms): 683 to 880 s each on 4 vCPUs (Intel Xeon).", "r²SCAN+rVV10 dynamics in the DFT code, for one of a quench's four stages, 16 runs (97 to 103 atoms): 2,332 to 11,401 s each on 16 vCPUs (AMD EPYC, Intel Xeon).", "r²SCAN+rVV10 relaxation, 4 runs (97 to 103 atoms): 112 to 478 s each on 8 vCPUs (AMD EPYC, Intel Xeon).", "r²SCAN+rVV10 elastic constants in the DFT code, with the ions' moves proposed by the learned potential PET-MAD-S 1.6, 4 runs (97 to 103 atoms): 311 to 478 s each on 16 vCPUs (Intel Xeon).", "r²SCAN optical spectrum and HSE06 levels in the DFT code, 4 runs (97 to 103 atoms): 157 to 425 s each on 16 vCPUs (AMD EPYC, Intel Xeon).", "r²SCAN response to a field in the DFT code, 4 runs (97 to 103 atoms): 343 to 728 s each on 16 vCPUs (AMD EPYC, Intel Xeon).", "r²SCAN+rVV10 force constants in the DFT code, along moves proposed by the learned potential PET-MAD-S 1.6, 4 runs (97 to 103 atoms): 193 to 362 s each on 16 vCPUs (AMD EPYC, Intel Xeon)."]}